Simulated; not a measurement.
{"formula": "Sr2Ir3AgSn4", "space_group": "P-4m2", "property": "plasma frequency and Fermi velocity", "method": {"name": "r²SCAN", "program": "The DFT code and BoltzTraP2 26.3.1", "known_error": "In our tests on 28 metals, its plasma frequencies missed the measured ones by 13% in the median and were mostly too high, most of all in the magnets Fe and FeSn, at 1.7 and 2.6 times the measured."}, "notes": ["BoltzTraP2 interpolated the bands from 1470 irreducible k-points. The sums over the Fermi surface are at 300 K, without spin–orbit coupling. The plasma frequency is Drude's, unscreened. All electrons are taken to have one mean free path λ, which isn't calculated. Correlations that make electrons heavier are left out."], "structure": {"cell": {"a": 4.621, "c": 10.761}, "sites": [["Sr", "2g", 0, 0.5, 0.25], ["Ir", "1a", 0, 0, 0], ["Ir", "2g", 0, 0.5, 0.6257], ["Ag", "1b", 0.5, 0.5, 0], ["Sn", "1c", 0.5, 0.5, 0.5], ["Sn", "1d", 0, 0, 0.5], ["Sn", "2g", 0, 0.5, 0.8686]], "relaxed_in": "r²SCAN", "starting_structure": "a calculated one from the Alexandria database"}, "values": {"plasma_frequency_eV": 3.73, "rms_fermi_velocity_1e5_m_per_s": 4.52, "resistivity_times_mean_free_path_1e-16_ohm_m2": 17.1, "lowest_plasma_frequency_eV": 2.54, "highest_plasma_frequency_eV": 4.2, "resistivity_times_mean_free_path_along_best_axis_1e-16_ohm_m2": 13.6, "resistivity_times_mean_free_path_along_worst_axis_1e-16_ohm_m2": 34.5}, "ground_state": {"method": "r²SCAN", "program": "dft", "energy_above_hull_meV_per_atom": 45, "magnetic_order": "none"}, "notes_on_the_results": {"notes": ["The plasma frequency is 4.20 eV in the ab plane and 2.54 along c, with a root mean square of 3.73. On their own k-mesh, these sums have 0.60 states per eV and atom at the Fermi level.", "The resistivity times λ is 13.6 × 10⁻¹⁶ Ω m² in the ab plane and 34.5 along c, with a harmonic mean of 17.1."]}, "run_times": {"this_property": ["r²SCAN single point with band energies (10 atoms, 196 k-points, bands at 40 k-points): 32 s on 4 vCPUs (AMD EPYC).", "r²SCAN single point with band energies, 8 runs (10 atoms, 196 k-points): from 17 s (bands at 98 k-points) to 63 s (bands at 1,470 k-points) on 16 vCPUs (AMD EPYC), summing to 5.0 min.", "BoltzTraP2, band interpolation and Boltzmann transport, 5 runs (10 atoms, 8 bands): from 5 s (40 irreducible k-points) to 22 s (1,470 irreducible k-points) on 4 vCPUs (AMD EPYC), summing to 44 s.", "Together these used 84 vCPU-minutes."]}}